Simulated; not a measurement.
{"formula": "Mn2O3F", "space_group": "Amm2", "property": "magnetic ground state among collinear orders", "method": {"name": "r²SCAN+U (U = 1.7 eV on Mn)", "program": "dft", "known_error": "On oxides and halides with a U in our tests, it told rightly whether a magnet has a net moment or is an antiferromagnet in 158 of 184, missed measured ordered moments by 0.3 μB on average, and gave an order to 10 of 11 that really have none. Its competing phases and elements may have used any of our builds. Put on one zero, their energies agreed within 0.13 meV per atom in nine of ten, but about one magnetic run in fifty ended in another state."}, "notes": ["The moments are spins alone, and a site's is that within a sphere whose radius is about 0.4 of its atom's shortest bond.", "A label such as Mn1 counts that element's sites, in the structure's order.", "The polarisation is averaged over about 0.1 eV."], "caution": "Some of these results are doubtful; see the notes after them.", "values": {"magnetic_order": "ferromagnetic", "kind_of_order_is_decided_in_this_method": false, "net_moment_μB_per_formula_unit": 7.0, "magnetisation_T": 1.36, "site_moments_μB": {"Mn1": 2.77, "Mn2": 3.2, "Mn3": 3.38, "Mn4": 2.83, "O1": -0.05, "O2": -0.08, "O3": -0.04, "O4": -0.04, "F1": 0.06, "F2": 0.04}, "spin_polarisation_at_fermi_level_percent": 100, "whole_band_gap_of_the_insulating_spin_eV": 2.58, "list_of_orders": [{"order": "parallel spins", "energy_meV_per_magnetic_atom": 0}, {"order": "spins opposed in none of the Mn3–Mn3 pairs at 2.96 Å, none of the Mn1–Mn4 pairs at 2.97 Å, 1/3 of the Mn3–Mn4 pairs at 3.45 Å, none of the Mn1–Mn3 pairs at 3.73 Å and none of the Mn2–Mn4 pairs at 3.76 Å", "energy_meV_per_magnetic_atom": 9.3}, {"order": "spins opposed in all of the Mn3–Mn3 pairs at 2.96 Å, half of the Mn1–Mn4 pairs at 2.97 Å, none of the Mn3–Mn4 pairs at 3.45 Å, half of the Mn1–Mn3 pairs at 3.73 Å and none of the Mn2–Mn4 pairs at 3.76 Å", "energy_meV_per_magnetic_atom": 12.8}, {"order": "spins opposed in none of the Mn3–Mn3 pairs at 2.96 Å, none of the Mn1–Mn4 pairs at 2.97 Å, 2/3 of the Mn3–Mn4 pairs at 3.45 Å, none of the Mn1–Mn3 pairs at 3.73 Å and none of the Mn2–Mn4 pairs at 3.76 Å", "energy_meV_per_magnetic_atom": 14.0}]}, "structure": {"cell": {"a": 8.895, "b": 6.229, "c": 6.506}, "sites": [["Mn", "2a", 0, 0, 0], ["Mn", "2b", 0.5, 0, 0.4831], ["Mn", "4c", 0.1665, 0, 0.4745], ["Mn", "4c", 0.3323, 0, 0.9517], ["O", "2a", 0, 0, 0.2867], ["O", "4c", 0.3306, 0, 0.6642], ["O", "4e", 0.5, 0.1957, 0.9574], ["O", "8f", 0.1672, 0.1916, 0.979], ["F", "2a", 0, 0, 0.701], ["F", "4c", 0.3431, 0, 0.2567]], "relaxed_in": "r²SCAN+U (U = 1.7 eV on Mn)", "starting_structure": "a calculated one from the Materials Project"}, "ground_state": {"method": "r²SCAN+U", "program": "dft", "energy_above_hull_meV_per_atom": 46}, "notes_on_the_results": {"notes": ["By their coarse meshes of k-points, the list's energies can be several meV off.", "Another structure of this formula, one from the Materials Project in space group Amm2 too but with its atoms arranged differently, lies 12 meV per atom below the crystal.", "This is the lowest state found from 27 collinear starts. The list's distances and energies, per Mn, are from rougher runs with fewer k-points, on the structure relaxed from parallel spins. An order that turns over less often, as with two layers up and two down, or unevenly, as with one spin in four, lies closer to parallel spins, at +9.3 meV per Mn in the rougher runs, but isn't counted as the best other state. At least one more order whose period is longer than the shortest in its direction lies closer too, and isn't counted either. The list leaves out further states, from +14.7 up.", "The electrons with a U may settle in several states, and this is the lowest that a search found in this cell.", "It is a half-metal, with its gap in the minority spin.", "The crystal comes out as a metal with its U, which suits insulators: a U favours moments, and an order of charges or orbitals that would open a gap can be missed."]}}